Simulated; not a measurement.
{"formula": "La3Nb8O24", "space_group": "C2/m", "property": "relaxed structure and formation energy", "method": {"name": "r²SCAN", "program": "dft", "known_error": "On oxides and halides in our tests, it missed measured formation enthalpies by 0.07 eV per atom and volumes by 1% on average. Its competing phases and elements may have used any of our builds. Put on one zero, their energies agreed within 0.13 meV per atom in nine of ten, but about one magnetic run in fifty ended in another state."}, "notes": ["The hull is built from a list of measured and predicted phases of these elements, in the same method. Most of those were relaxed by a learned potential and then loosely by DFT, which in a few left the potential's cell as it was.", "In our tests the cohesive energies of 22 transition metals missed by 0.4 eV per atom on average, and a compound carries its elements' errors in proportion.", "The states at the Fermi level are averaged over about 0.1 eV.", "A label such as La1 counts that element's sites, in the structure's order.", "The formation energy is relative to double hcp La, bcc Nb and O₂ molecules.", "Our list of phases has no other structure of this formula, so none was compared.", "The relaxed crystal is itself among the listed phases, one from the Materials Project."], "caution": "Some of these results are doubtful; see the notes after them.", "values": {"formation_energy_eV_per_atom": -3.147, "energy_above_hull_meV_per_atom": 12, "cohesive_energy_eV_per_atom": 6.9, "band_gap_eV": 0.0, "states_at_fermi_level_per_eV_per_atom": 0.08, "unenhanced_sommerfeld_coefficient_mJ_per_K2_per_mol_of_atoms": 0.19, "density_g_per_cm3": 5.22, "volume_Å3_per_atom": 14.02, "magnetic_order": "none", "dimensions_of_bonding": 3, "is_polar": false, "nearest_neighbours_Å": {"Nb–O": 1.91, "La–O": 2.57}, "neighbours": {"La1 and La2": "12 O at 2.57 to 2.92 Å [LaO₁₂ cuboctahedron]", "Nb1 and Nb2": "6 O at 1.91 to 2.09 Å [NbO₆ octahedron, angles 79 to 100°]", "O1 and O2": "2 Nb at 1.91 Å (174 to 180° apart)", "O3, O4 and O9": "2 Nb at 1.99 to 2.02 Å (163 to 172° apart) and 2 La at 2.64 to 2.78 Å", "O5, O6 and O7": "2 Nb at 1.95 to 1.96 Å (159 to 165° apart) and 1 La at 2.59 to 2.64 Å", "O8": "2 Nb at 2.09 Å (166° apart) and 3 La (1 at 2.57, 1 at 2.66 and 1 at 2.92 Å)"}, "shortest_distances_of_other_pairs_Å": {"La–Nb": 3.46, "Nb–Nb": 3.82, "La–La": 3.9}, "lowest_mixture_of_other_formulas": [{"formula": "LaNb3O9", "space_group": "P2_1/m", "share_of_atoms": 0.743, "formation_energy_eV_per_atom": -3.14, "structure_is_from": "Alexandria"}, {"formula": "LaNbO4", "space_group": "C2/c", "share_of_atoms": 0.171, "formation_energy_eV_per_atom": -3.424, "structure_is_from": "the Materials Project"}, {"formula": "NbO2", "space_group": "I4_1/a", "share_of_atoms": 0.086, "formation_energy_eV_per_atom": -2.793, "structure_is_from": "the Materials Project"}], "energy_above_that_mixture_meV_per_atom": 12}, "structure": {"cell": {"a": 15.712, "b": 7.836, "c": 8.886, "beta": 116.19}, "sites": [["La", "2a", 0, 0, 0], ["La", "4i", 0.2478, 0, -0.0004], ["Nb", "8j", 0.0581, 0.2539, 0.7392], ["Nb", "8j", 0.1882, 0.2529, 0.2607], ["O", "4f", 0.25, 0.25, 0.5], ["O", "4h", 0, 0.2662, 0.5], ["O", "4i", 0.0658, 0, 0.7561], ["O", "4i", 0.1862, 0, 0.2387], ["O", "4i", 0.315, 0, 0.7775], ["O", "4i", 0.4245, 0, 0.2172], ["O", "8j", 0.0579, 0.2398, 0.232], ["O", "8j", 0.1279, 0.2232, -0.0002], ["O", "8j", 0.1943, 0.2498, 0.7769]], "relaxed_in": "r²SCAN", "before_relaxation": {"source": "a calculated one from the Materials Project", "space_group": "C2/m", "cell": {"a": 15.942, "b": 7.967, "c": 8.987, "beta": 116.32}, "sites": [["La", "2a", 0, 0, 0], ["La", "4i", 0.2493, 0, 0.0001], ["Nb", "8j", 0.0586, 0.2536, 0.7409], ["Nb", "8j", 0.1881, 0.2537, 0.259], ["O", "4f", 0.25, 0.25, 0.5], ["O", "4h", 0, 0.2491, 0.5], ["O", "4i", 0.0704, 0, 0.7778], ["O", "4i", 0.1815, 0, 0.2222], ["O", "4i", 0.3127, 0, 0.7706], ["O", "4i", 0.4273, 0, 0.2294], ["O", "8j", 0.0578, 0.2382, 0.2314], ["O", "8j", 0.1301, 0.2402, 0], ["O", "8j", 0.1937, 0.2501, 0.7746]]}}, "notes_on_the_results": {"notes": ["DFT reaches this structure both by itself and after a learned potential has taken the relaxation's first steps. No distortion of lower symmetry was looked for, except any that an order of spins or orbitals brings, so the crystal may be unstable against one.", "Through its 12 O, La1 shares faces with 2 La and 8 Nb, and corners with 4 La. Through its 12 O, La2 shares faces with 3 La and 8 Nb, and corners with 2 La. Through its 6 O, each Nb shares faces with 3 La, and corners with 6 Nb (Nb–O–Nb 159 to 180°).", "No lower state came from starting with parallel or opposed spins.", "Its Fermi level lies about 0.5 eV above a gap of about 2.3 eV, with 1 electron between them for every 35 atoms. A functional without exact exchange, or a high symmetry, can spread out a carrier that the real crystal traps."]}, "run_times": {"relaxation_and_ground_state": ["The learned potential PET-MAD, first guess at the structure, which DFT may not use (35 atoms): 17 s on 4 vCPUs (AMD EPYC).", "r²SCAN single point, 9 runs: from 9 s (35 atoms, 3×3×3 k-mesh, spin-polarised) to 67 s (35 atoms, 48 k-points, spin-polarised, light settings) on 16 vCPUs, summing to 4.6 min.", "r²SCAN single point, 5 runs (35 atoms, 48 k-points, light settings): from 12 s to 75 s (spin-polarised) on 4 vCPUs, summing to 3.2 min.", "r²SCAN single point, 2 runs (35 atoms, 48 k-points, spin-polarised, light settings): 3 to 4 s each on one H100 GPU.", "r²SCAN relaxation (35 atoms, 96 k-points, 7 steps): 32 s on 16 vCPUs (AMD EPYC).", "r²SCAN relaxation (35 atoms, 36 k-points, 7 steps): 4 s on one H100 GPU.", "r²SCAN single point with band energies (35 atoms, 100 k-points, bands at 154 k-points): 73 s on 16 vCPUs (AMD EPYC).", "Together these used 1.9 vCPU-hours and 12 s of an H100."]}}